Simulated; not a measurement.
{"formula": "Cu2HgSiS4", "space_group": "Pmn2_1", "property": "shifts of the vibrations at Γ with pressure", "method": {"name": "harmonic modes at Γ, from force constants by perturbation theory in r²SCAN, in cells with 2% less and more volume, with the shape and atoms relaxed", "program": "The DFT code, with our own scripts for the modes and their slopes", "known_error": "In our tests on 14 insulators without moments, half of 62 measured slopes, all under 10 cm⁻¹ per GPa, were met within 0.4, and nine in ten within 1.1."}, "notes": ["A Grüneisen parameter is −d ln ν/d ln V, and a slope is that times the frequency over the bulk modulus, both at zero pressure and 0 K.", "Under 50 cm⁻¹ neither a Grüneisen parameter nor a slope counts as a value, since a small error in the forces can change them much.", "In our tests, two codes' Grüneisen parameters differed by up to 0.15 for lines above 170 cm⁻¹, and mostly by up to 0.4 for those from 90 to 150, and none under 90 was compared. For a line near 90 cm⁻¹ that pressure softens fast, they were −5.9 and −4.4.", "Polar modes are taken at their transverse frequencies.", "The values leave out spin–orbit coupling.", "The remaining notes are on the crystal's structure and ground state.", "r²SCAN puts Cu's and Ag's filled d levels too high, so such a compound's gap is typically 0.6 to 1.1 eV too narrow, and can close."], "values": {"highest_mode_slope_cm-1_per_GPa": 7.3, "highest_mode_gruneisen_parameter": 1.12, "least_gruneisen_parameter_of_modes_from_50_cm-1": -0.9, "modes": [{"frequency_cm-1": 33, "symmetry": "A2", "allowed_in": "Raman", "gruneisen_parameter": null, "slope_cm-1_per_GPa": null, "kinetic_energy_and_motion": "Hg 89%"}, {"frequency_cm-1": 41, "symmetry": "A1", "allowed_in": "Raman and infrared", "gruneisen_parameter": null, "slope_cm-1_per_GPa": null, "kinetic_energy_and_motion": "Hg 90%"}, {"frequency_cm-1": 42, "symmetry": "B1", "allowed_in": "Raman and infrared", "gruneisen_parameter": null, "slope_cm-1_per_GPa": null, "kinetic_energy_and_motion": "Hg 48%, Cu 36%, S 15%"}, {"frequency_cm-1": 50, "symmetry": "B2", "allowed_in": "Raman and infrared", "gruneisen_parameter": null, "slope_cm-1_per_GPa": null, "kinetic_energy_and_motion": "Hg 88%"}, {"frequency_cm-1": 58, "symmetry": "A2", "allowed_in": "Raman", "gruneisen_parameter": -0.9, "slope_cm-1_per_GPa": -0.6, "kinetic_energy_and_motion": "Cu 78%, S 22%"}, {"frequency_cm-1": 64, "symmetry": "B2", "allowed_in": "Raman and infrared", "gruneisen_parameter": 0.3, "slope_cm-1_per_GPa": 0.3, "kinetic_energy_and_motion": "Hg 54%, Cu 26%"}, {"frequency_cm-1": 64, "symmetry": "A1", "allowed_in": "Raman and infrared", "gruneisen_parameter": 0.7, "slope_cm-1_per_GPa": 0.6, "kinetic_energy_and_motion": "Hg 44%, Cu 40%"}, {"frequency_cm-1": 79, "symmetry": "B1", "allowed_in": "Raman and infrared", "gruneisen_parameter": 1.2, "slope_cm-1_per_GPa": 1.2, "kinetic_energy_and_motion": "Cu 88%"}, {"frequency_cm-1": 83, "symmetry": "A2", "allowed_in": "Raman", "gruneisen_parameter": 1.2, "slope_cm-1_per_GPa": 1.3, "kinetic_energy_and_motion": "Cu 87%"}, {"frequency_cm-1": 90, "symmetry": "A1", "allowed_in": "Raman and infrared", "gruneisen_parameter": 1.0, "slope_cm-1_per_GPa": 1.1, "kinetic_energy_and_motion": "Cu 65%, S 15%"}, {"frequency_cm-1": 99, "symmetry": "A2", "allowed_in": "Raman", "gruneisen_parameter": 1.8, "slope_cm-1_per_GPa": 2.2, "kinetic_energy_and_motion": "Cu 91%"}, {"frequency_cm-1": 106, "symmetry": "B2", "allowed_in": "Raman and infrared", "gruneisen_parameter": 1.3, "slope_cm-1_per_GPa": 1.7, "kinetic_energy_and_motion": "Cu 76%, S 16%"}, {"frequency_cm-1": 112, "symmetry": "A1", "allowed_in": "Raman and infrared", "gruneisen_parameter": 1.9, "slope_cm-1_per_GPa": 2.7, "kinetic_energy_and_motion": "Cu 86%"}, {"frequency_cm-1": 114, "symmetry": "B1", "allowed_in": "Raman and infrared", "gruneisen_parameter": 2.1, "slope_cm-1_per_GPa": 3.0, "kinetic_energy_and_motion": "Cu 90%"}, {"frequency_cm-1": 125, "symmetry": "B2", "allowed_in": "Raman and infrared", "gruneisen_parameter": 2.3, "slope_cm-1_per_GPa": 3.7, "kinetic_energy_and_motion": "Cu 92%"}, {"frequency_cm-1": 154, "symmetry": "B2", "allowed_in": "Raman and infrared", "gruneisen_parameter": 2.5, "slope_cm-1_per_GPa": 4.9, "kinetic_energy_and_motion": "Cu 42%, S 42%; stretches Cu–S"}, {"frequency_cm-1": 155, "symmetry": "B1", "allowed_in": "Raman and infrared", "gruneisen_parameter": 2.2, "slope_cm-1_per_GPa": 4.3, "kinetic_energy_and_motion": "S 46%, Cu 29%, Si 18%"}, {"frequency_cm-1": 175, "symmetry": "A2", "allowed_in": "Raman", "gruneisen_parameter": 1.23, "slope_cm-1_per_GPa": 2.7, "kinetic_energy_and_motion": "S 64%, Si 27%"}, {"frequency_cm-1": 176, "symmetry": "A1", "allowed_in": "Raman and infrared", "gruneisen_parameter": 2.67, "slope_cm-1_per_GPa": 5.9, "kinetic_energy_and_motion": "Cu 43%, S 40%, Si 15%; stretches Cu–S"}, {"frequency_cm-1": 184, "symmetry": "A1", "allowed_in": "Raman and infrared", "gruneisen_parameter": 2.14, "slope_cm-1_per_GPa": 5.0, "kinetic_energy_and_motion": "S 50%, Si 24%, Cu 24%; stretches Cu–S"}, {"frequency_cm-1": 205, "symmetry": "B2", "allowed_in": "Raman and infrared", "gruneisen_parameter": 1.86, "slope_cm-1_per_GPa": 4.8, "kinetic_energy_and_motion": "S 53%, Si 26%, Cu 20%"}, {"frequency_cm-1": 225, "symmetry": "A1", "allowed_in": "Raman and infrared", "gruneisen_parameter": 1.47, "slope_cm-1_per_GPa": 4.2, "kinetic_energy_and_motion": "S 92%"}, {"frequency_cm-1": 234, "symmetry": "A2", "allowed_in": "Raman", "gruneisen_parameter": 2.75, "slope_cm-1_per_GPa": 8.1, "kinetic_energy_and_motion": "S 81%, Cu 18%; stretches Cu–S"}, {"frequency_cm-1": 241, "symmetry": "A2", "allowed_in": "Raman", "gruneisen_parameter": 1.79, "slope_cm-1_per_GPa": 5.4, "kinetic_energy_and_motion": "S 89%; stretches Cu–S"}, {"frequency_cm-1": 244, "symmetry": "B2", "allowed_in": "Raman and infrared", "gruneisen_parameter": 1.84, "slope_cm-1_per_GPa": 5.7, "kinetic_energy_and_motion": "S 92%"}, {"frequency_cm-1": 245, "symmetry": "B1", "allowed_in": "Raman and infrared", "gruneisen_parameter": 1.95, "slope_cm-1_per_GPa": 6.0, "kinetic_energy_and_motion": "S 90%; stretches Cu–S"}, {"frequency_cm-1": 271, "symmetry": "B1", "allowed_in": "Raman and infrared", "gruneisen_parameter": 1.96, "slope_cm-1_per_GPa": 6.7, "kinetic_energy_and_motion": "S 91%; stretches Cu–S"}, {"frequency_cm-1": 273, "symmetry": "B2", "allowed_in": "Raman and infrared", "gruneisen_parameter": 1.21, "slope_cm-1_per_GPa": 4.2, "kinetic_energy_and_motion": "S 92%"}, {"frequency_cm-1": 276, "symmetry": "A1", "allowed_in": "Raman and infrared", "gruneisen_parameter": 1.41, "slope_cm-1_per_GPa": 4.9, "kinetic_energy_and_motion": "S 97%"}, {"frequency_cm-1": 277, "symmetry": "B1", "allowed_in": "Raman and infrared", "gruneisen_parameter": 1.74, "slope_cm-1_per_GPa": 6.1, "kinetic_energy_and_motion": "S 90%; stretches Cu–S"}, {"frequency_cm-1": 283, "symmetry": "A2", "allowed_in": "Raman", "gruneisen_parameter": 2.08, "slope_cm-1_per_GPa": 7.4, "kinetic_energy_and_motion": "S 86%; stretches Cu–S"}, {"frequency_cm-1": 286, "symmetry": "B2", "allowed_in": "Raman and infrared", "gruneisen_parameter": 1.01, "slope_cm-1_per_GPa": 3.6, "kinetic_energy_and_motion": "S 88%"}, {"frequency_cm-1": 290, "symmetry": "A1", "allowed_in": "Raman and infrared", "gruneisen_parameter": 1.05, "slope_cm-1_per_GPa": 3.8, "kinetic_energy_and_motion": "S 84%"}, {"frequency_cm-1": 298, "symmetry": "B1", "allowed_in": "Raman and infrared", "gruneisen_parameter": 1.72, "slope_cm-1_per_GPa": 6.5, "kinetic_energy_and_motion": "S 85%; stretches Cu–S"}, {"frequency_cm-1": 300, "symmetry": "A1", "allowed_in": "Raman and infrared", "gruneisen_parameter": 1.37, "slope_cm-1_per_GPa": 5.2, "kinetic_energy_and_motion": "S 90%; stretches Cu–S"}, {"frequency_cm-1": 301, "symmetry": "A2", "allowed_in": "Raman", "gruneisen_parameter": 1.6, "slope_cm-1_per_GPa": 6.0, "kinetic_energy_and_motion": "S 92%; stretches Cu–S"}, {"frequency_cm-1": 307, "symmetry": "B2", "allowed_in": "Raman and infrared", "gruneisen_parameter": 1.37, "slope_cm-1_per_GPa": 5.3, "kinetic_energy_and_motion": "S 94%; stretches Cu–S"}, {"frequency_cm-1": 375, "symmetry": "B2", "allowed_in": "Raman and infrared", "gruneisen_parameter": 1.24, "slope_cm-1_per_GPa": 5.9, "kinetic_energy_and_motion": "S 99%"}, {"frequency_cm-1": 381, "symmetry": "A1", "allowed_in": "Raman and infrared", "gruneisen_parameter": 1.21, "slope_cm-1_per_GPa": 5.8, "kinetic_energy_and_motion": "S 99%"}, {"frequency_cm-1": 479, "symmetry": "A1", "allowed_in": "Raman and infrared", "gruneisen_parameter": 1.31, "slope_cm-1_per_GPa": 7.9, "kinetic_energy_and_motion": "Si 60%, S 40%; stretches Si–S"}, {"frequency_cm-1": 480, "symmetry": "B1", "allowed_in": "Raman and infrared", "gruneisen_parameter": 1.17, "slope_cm-1_per_GPa": 7.1, "kinetic_energy_and_motion": "Si 61%, S 39%; stretches Si–S"}, {"frequency_cm-1": 486, "symmetry": "A2", "allowed_in": "Raman", "gruneisen_parameter": 1.11, "slope_cm-1_per_GPa": 6.8, "kinetic_energy_and_motion": "Si 61%, S 39%; stretches Si–S"}, {"frequency_cm-1": 491, "symmetry": "B2", "allowed_in": "Raman and infrared", "gruneisen_parameter": 1.25, "slope_cm-1_per_GPa": 7.8, "kinetic_energy_and_motion": "Si 63%, S 37%; stretches Si–S"}, {"frequency_cm-1": 492, "symmetry": "A1", "allowed_in": "Raman and infrared", "gruneisen_parameter": 1.2, "slope_cm-1_per_GPa": 7.5, "kinetic_energy_and_motion": "Si 62%, S 38%; stretches Si–S"}, {"frequency_cm-1": 518, "symmetry": "B2", "allowed_in": "Raman and infrared", "gruneisen_parameter": 1.12, "slope_cm-1_per_GPa": 7.3, "kinetic_energy_and_motion": "Si 61%, S 39%; stretches Si–S"}], "bulk_modulus_GPa": 79, "percent_change_of_axes_for_1_percent_of_volume": {"a": 0.33, "b": 0.39, "c": 0.27}}, "structure": {"cell": {"a": 7.609, "b": 6.447, "c": 6.266}, "sites": [["Cu", "4b", 0.2489, 0.1734, 0], ["Hg", "2a", 0, 0.3478, 0.4948], ["Si", "2a", 0, 0.6813, 0.0055], ["S", "2a", 0, 0.3576, 0.0893], ["S", "2a", 0, 0.7116, 0.6647], ["S", "4b", 0.2228, 0.8407, 0.1362]], "relaxed_in": "r²SCAN", "starting_structure": "a calculated one from the Materials Project"}, "ground_state": {"method": "r²SCAN", "program": "dft", "energy_above_hull_meV_per_atom": 0, "magnetic_order": "none"}, "notes_on_the_results": {"notes": ["A separate calculation of its harmonic spectrum, by frozen waves, found no imaginary mode at its own wavevectors."]}, "run_times": {"this_property": ["r²SCAN relaxation in a fixed cell, 6 runs (16 atoms, 120 k-points): from 16 s (1 step) to 41 s (6 steps) on 16 vCPUs (AMD EPYC), summing to 2.7 min.", "r²SCAN DFPT Γ-point phonons with their ground state, 4 runs (16 atoms): from 1.7 min (120 k-points) to 7.3 min (490 k-points) on 16 vCPUs (AMD EPYC), summing to 23 min.", "Together these used 6.8 vCPU-hours."]}}